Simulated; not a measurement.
{"formula": "Ni2IrSi", "space_group": "P4/mmm", "property": "magnetic ground state among collinear orders", "method": {"name": "r²SCAN", "program": "dft", "known_error": "On metals of V to Ni other than oxides and halides in our tests, it told rightly whether a magnet has a net moment or is an antiferromagnet in 82 of 96, made strong magnets' net moments 14% too large on average, and gave moments to 13 of 22 that have no magnetic order. Its competing phases and elements may have used any of our builds. Put on one zero, their energies agreed within 0.13 meV per atom in nine of ten, but about one magnetic run in fifty ended in another state."}, "notes": ["The moments are spins alone, and a site's is that within a sphere whose radius is about 0.4 of its atom's shortest bond.", "The values with spin–orbit coupling rest on a further run, with no atom moved and the spins started along c. All the others leave it out.", "Moments that are too large can reverse the polarisation's sign, as they do in iron.", "In our tests r²SCAN made most magnetic metals' net moments too large, a few by over half. A weak moment can be several times too large, and even a large one may not be real."], "caution": "Some of these results are doubtful; see the notes after them.", "values": {"magnetic_order": "ferromagnetic", "kind_of_order_is_decided_in_this_method": true, "net_moment_μB_per_formula_unit": 0.82, "magnetisation_T": 0.2, "site_moments_μB": {"Ni": 0.42, "Ir": 0.1}, "spin_polarisation_at_fermi_level_percent": -2, "with_spin_orbit": {"sizes_of_spin_moments_μB": {"Ni": 0.41}, "net_spin_moment_μB_per_formula_unit": 0.8}, "without_it_on_the_same_k_points": {"sizes_of_spin_moments_μB": {"Ni": 0.42}, "net_spin_moment_μB_per_formula_unit": 0.82}, "list_of_orders": [{"order": "parallel spins", "energy_meV_per_magnetic_atom": 0}, {"order": "spins opposed in none of the Ni–Ni pairs at 2.50 Å and half at 3.72 Å", "energy_meV_per_magnetic_atom": 8.8}, {"order": "spins opposed in none of the Ni–Ni pairs at 2.50 Å and all at 3.72 Å (0.2 μB on Ni)", "energy_meV_per_magnetic_atom": 17.9}, {"order": "spins opposed in half of the Ni–Ni pairs at 2.50 Å and none at 3.72 Å (0.2 μB on Ni)", "energy_meV_per_magnetic_atom": 19.3}]}, "structure": {"cell": {"a": 3.541, "c": 3.721}, "sites": [["Ni", "2e", 0, 0.5, 0.5], ["Ir", "1a", 0, 0, 0], ["Si", "1c", 0.5, 0.5, 0]], "relaxed_in": "r²SCAN", "starting_structure": "a calculated one from the Alexandria database"}, "ground_state": {"method": "r²SCAN", "program": "dft", "energy_above_hull_meV_per_atom": 51}, "notes_on_the_results": {"notes": ["By their coarse meshes of k-points, the list's energies can be several meV off.", "The polarisation is averaged over about 0.1 eV, and is negative since it favours the minority spin.", "Another structure of this formula, one from Alexandria in space group Fmmm, lies 32 meV per atom below the crystal.", "DFT often gives a metal weak moments that the real one lacks, so this one's may not be real.", "This is the lowest state found from 11 collinear starts. The list's distances and energies, per Ni, are from rougher runs with fewer k-points, on the structure relaxed from parallel spins. With the two compared states relaxed and with the full k-points, the best other state of short period (spins opposed in none of the pairs at 2.50 Å and all at 3.72 Å) lies 17.0 meV per Ni higher. An order that turns over less often, as with two layers up and two down, or unevenly, as with one spin in four, lies closer to parallel spins, at +8.5 meV per Ni with the full k-points, but isn't counted as the best other state. The list leaves out further states, from +23 up."]}}